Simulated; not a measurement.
{"formula": "AgAlSe2", "space_group": "I-42d", "property": "relaxed structure and formation energy", "method": {"name": "r²SCAN", "program": "dft", "known_error": "On compounds other than oxides and halides in our tests, it missed measured formation enthalpies by 0.06 eV per atom and volumes by 1.6% on average. Its competing phases and elements may have used one too. Put on one zero, their energies agreed within 0.13 meV per atom in nine of ten, but about one magnetic run in fifty ended in another state."}, "notes": ["A learned potential took the relaxation's first steps, and DFT finished it. No distortion of lower symmetry was looked for, except any that an order of spins or orbitals brings, so the crystal may be unstable against one.", "The hull is built from a list of measured and predicted phases of these elements, in the same method. Most of those were relaxed by a learned potential and then loosely by DFT, which in a few left the potential's cell as it was.", "In our tests the cohesive energies of 22 transition metals missed by 0.4 eV per atom on average, and a compound carries its elements' errors in proportion.", "The formation energy is relative to fcc Ag, fcc Al and trigonal Se.", "Our list of phases has no other structure of this formula, so none was compared.", "r²SCAN puts Cu's and Ag's filled d levels too high, so such a compound's gap is typically 0.6 to 1.1 eV too narrow, and can close."], "values": {"formation_energy_eV_per_atom": -0.741, "energy_above_hull_meV_per_atom": 0, "cohesive_energy_eV_per_atom": 3.62, "band_gap_eV": 1.79, "gap_is_direct": true, "least_direct_gap_eV": 1.79, "density_g_per_cm3": 4.94, "volume_Å3_per_atom": 24.61, "magnetic_order": "none", "dimensions_of_bonding": 3, "is_polar": false, "nearest_neighbours_Å": {"Al–Se": 2.4, "Ag–Se": 2.66}, "neighbours": {"Ag": "4 Se at 2.66 Å [AgSe₄ tetrahedron, angles 105 to 118°]", "Al": "4 Se at 2.40 Å [AlSe₄ tetrahedron]", "Se": "2 Al at 2.40 Å (116° apart) and 2 Ag at 2.66 Å"}, "lowest_mixture_of_other_formulas": [{"formula": "AgAl5Se8", "space_group": "C2", "share_of_atoms": 0.636, "formation_energy_eV_per_atom": -0.921, "structure_is_by_analogy": true}, {"formula": "Ag9AlSe6", "space_group": "P2_13", "share_of_atoms": 0.364, "formation_energy_eV_per_atom": -0.291, "structure_is_from": "the Materials Project"}], "energy_above_that_mixture_meV_per_atom": -49}, "measured": ["Measured at an unlisted temperature: a = 5.956 Å and c = 10.750 Å (Hahn et al., Zeitschrift für anorganische und allgemeine Chemie, 1953; COD 1509160). The relaxed volume is 3.3% larger. In the measured cell, the relaxed fractional coordinates put every atom within 0.11 Å of its measured place.", "The measured band gap is 2.55 eV, at an unstated temperature, taken here to be of the form with space group I-42d (quoted by Jaffe and Zunger, Physical Review B, 1984).", "A measured gap includes the effects of vibrations and of spin–orbit coupling, which usually narrow it, and an optical one is lower again by the exciton's binding. Where the gap is indirect, a value that isn't said to be direct or indirect may be the lowest direct gap.", "Measured: band gap 2.7 eV (powder, diffuse reflectance).", "Measured: band gap 2.55 eV (chalcopyrite).", "Measured: band gap 2.55 eV.", "Measured: density 5.07 g/cm³ (chalcopyrite, X-ray).", "Measured: volume 23.83 Å³/atom (diffraction)."], "structure": {"cell": {"a": 6, "c": 10.939}, "sites": [["Ag", "4a", 0, 0, 0], ["Al", "4b", 0, 0, 0.5], ["Se", "8d", 0.2876, 0.25, 0.125]], "relaxed_in": "r²SCAN", "before_relaxation": {"source": "a measured one from the Crystallography Open Database", "space_group": "I-42d", "cell": {"a": 5.956, "c": 10.75}, "sites": [["Ag", "4a", 0, 0, 0], ["Al", "4b", 0, 0, 0.5], ["Se", "8d", 0.27, 0.25, 0.125]]}}, "notes_on_the_results": {"notes": ["Through its 4 Se, Ag shares corners with 4 Ag (Ag–Se–Ag 99°) and 8 Al. Through its 4 Se, Al shares corners with 8 Ag and 4 Al (Al–Se–Al 116°).", "The relaxed crystal is itself among the listed phases, one from the Materials Project, and the Materials Project or the COD lists a sample in its space group.", "No moments survive from a start with parallel spins.", "The band gap is direct, at Γ."]}, "run_times": {"relaxation_and_ground_state": ["r²SCAN single point, 2 runs (8 atoms): 7 s (200 k-points) and 8 s (75 k-points, spin-polarised) on 4 vCPUs (AMD EPYC).", "r²SCAN relaxation (8 atoms, 75 k-points, 3 steps): 5 s on 4 vCPUs (AMD EPYC).", "r²SCAN single point with band energies, 2 runs (8 atoms, 75 k-points): 4 s (bands at 3 k-points) and 8 s (bands at 49 k-points) on 4 vCPUs (AMD EPYC).", "Together these used 2.1 vCPU-minutes."]}}